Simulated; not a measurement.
{"formula": "CsLiSO4", "space_group": "Pnma", "property": "the elastic constants, and the bulk, shear and Young's moduli", "method": {"name": "small strains, starting from the crystal as relaxed in r²SCAN", "program": "VASP 6.6.1", "run_in": "r²SCAN", "as_run": ["VASP strained the relaxed crystal, in r²SCAN."], "in_general": "The cell is strained slightly along each independent direction, its atoms are relaxed, and the elastic constants are read from the stresses, in the ground state's own method and magnetic order. The moduli are Hill's means for a dense polycrystal at 0 K. They say how a perfect crystal gives at first, and nothing of when it yields or breaks. Our DFT code, VASP or ABINIT gives the forces and stresses, and our own scripts fit the constants to them. Outside our DFT code they also relax the atoms, and they correct VASP's stress for its cutoff."}, "notes": ["VASP strained the relaxed crystal, in r²SCAN."], "caution": "Some of these results are doubtful; see the notes after them.", "structure": {"cell": {"a": 8.664, "b": 5.456, "c": 9.568}, "sites": [["Cs", "4c", 0.0033, 0.25, 0.2185], ["Li", "4c", 0.3205, 0.25, 0.9172], ["S", "4c", 0.209, 0.25, 0.58], ["O", "4c", 0.0394, 0.25, 0.5787], ["O", "4c", 0.2653, 0.25, 0.7255], ["O", "8d", 0.2317, 0.5294, 0.0075]], "relaxed_in": "r²SCAN", "starting_structure": "a measured one from the Crystallography Open Database"}, "values": {"bulk_modulus_in_GPa": null, "shear_modulus_in_GPa": null, "Young's_modulus_in_GPa": null}, "notes_on_the_results": {"notes": ["Stiffness: a strain of about 1% moves atoms by up to 0.28 Å, too far for the stresses to be taken as linear in it, so there are no reliable elastic constants. The crystal is very soft along that motion, or unstable. Atoms of the site O2 move furthest, one of them roughly along b, under the strain ε₁ = +1%, ε₄ = +1.5% (x along a and y in the plane of a and b).", "A linear fit to the stresses all the same gives, in GPa, C₁₁ = 30.3, C₁₂ = 17.1, C₁₃ = 23.2, C₂₂ = 70.7, C₂₃ = 32.2, C₃₃ = 73.9, C₄₄ = 12.5, C₅₅ = 16.3, C₆₆ = 11.8 (atoms relaxed under strains of about 1%, x along a and y in the plane of a and b). Hill's mean of those gives a bulk modulus of 31.5 GPa and a shear modulus of 14.3 GPa. These numbers may be far off, and don't count as results."]}, "run_times": {"this_calculation": ["The learned potential PET-OMat, finite-difference Hessian to precondition DFT's relaxation, 6 runs (28 atoms): 12 to 15 s each on 4 vCPUs (AMD EPYC), summing to 84 s.", "VASP, r²SCAN relaxation in a fixed cell for the elastic constants, 6 runs (28 atoms, 54 k-points): from 22 min (4 steps) to 1.9 h (19 steps) on 16 vCPUs, summing to 5.2 h.", "Together these used 83 vCPU-hours."]}}